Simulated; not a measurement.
{"formula": "Sc4AsTeSe2", "space_group": "P2/m", "property": "relaxed structure and formation energy", "method": {"name": "r²SCAN", "program": "dft", "known_error": "On compounds other than oxides and halides in our tests, it missed measured formation enthalpies by 0.06 eV per atom and volumes by 1.6% on average. Its competing phases and elements may have used any of our builds. Put on one zero, their energies agreed within 0.13 meV per atom in nine of ten, but about one magnetic run in fifty ended in another state."}, "notes": ["A learned potential took the relaxation's first steps, and DFT finished it. No distortion of lower symmetry was looked for, except any that an order of spins or orbitals brings, so the crystal may be unstable against one.", "The values with spin–orbit coupling rest on a further run, with no atom moved. All the others leave it out.", "The hull is built from a list of measured and predicted phases of these elements, in the same method. Most of those were relaxed by a learned potential and then loosely by DFT, which in a few left the potential's cell as it was.", "In our tests the cohesive energies of 22 transition metals missed by 0.4 eV per atom on average, and a compound carries its elements' errors in proportion.", "The states at the Fermi level are averaged over about 0.1 eV.", "A label such as Sc1 counts that element's sites, in the structure's order.", "Our list of phases has no other structure of this formula, so none was compared."], "structure": {"cell": {"a": 6.794, "b": 3.931, "c": 6.895, "beta": 109.39}, "sites": [["Sc", "2m", 0.2639, 0, 0.7809], ["Sc", "2n", 0.2467, 0.5, 0.227], ["As", "1a", 0, 0, 0], ["Te", "1f", 0, 0.5, 0.5], ["Se", "1e", 0.5, 0.5, 0], ["Se", "1g", 0.5, 0, 0.5]], "relaxed_in": "r²SCAN", "before_relaxation": {"source": "a calculated one from the Alexandria database", "space_group": "P2/m", "cell": {"a": 6.808, "b": 3.935, "c": 6.916, "beta": 109.19}, "sites": [["Sc", "2m", 0.2658, 0, 0.7811], ["Sc", "2n", 0.247, 0.5, 0.2271], ["As", "1a", 0, 0, 0], ["Te", "1f", 0, 0.5, 0.5], ["Se", "1e", 0.5, 0.5, 0], ["Se", "1g", 0.5, 0, 0.5]]}}, "values": {"formation_energy_eV_per_atom": -1.639, "energy_above_hull_meV_per_atom": 53, "cohesive_energy_eV_per_atom": 4.93, "band_gap_eV": 0.0, "states_at_fermi_level_per_eV_per_atom": 0.5, "unenhanced_sommerfeld_coefficient_mJ_per_K2_per_mol_of_atoms": 1.19, "density_g_per_cm3": 5.17, "volume_Å3_per_atom": 21.71, "magnetic_order": "none", "formation_energy_with_spin_orbit_eV_per_atom": -1.636, "band_gap_with_spin_orbit_eV": 0.0, "states_at_fermi_level_with_spin_orbit_per_eV_per_atom": 0.5, "dimensions_of_bonding": 3, "is_polar": false, "nearest_neighbours_Å": {"Sc–Se": 2.67, "Sc–As": 2.7, "Sc–Te": 2.91}, "neighbours": {"Sc1": "3 Se (2 at 2.67 and 1 at 2.90 Å), 1 As at 2.70 Å, 2 Te at 2.92 Å and 3 Sc (1 at 3.60 and 2 at 3.68 Å) [ScSe₃AsTe₂ octahedron, angles 85 to 95°]", "Sc2": "3 Se (1 at 2.68 and 2 at 2.87 Å), 2 As at 2.72 Å, 1 Te at 2.91 Å and 3 Sc (2 at 3.68 and 1 at 3.75 Å) [ScSe₃As₂Te octahedron, angles 86 to 93°]", "As": "6 Sc (2 at 2.70 and 4 at 2.72 Å)", "Te": "6 Sc (2 at 2.91 and 4 at 2.92 Å)", "Se1": "6 Sc (4 at 2.67 and 2 at 2.68 Å)", "Se2": "6 Sc (4 at 2.87 and 2 at 2.90 Å)"}, "lowest_mixture_of_other_formulas": [{"formula": "ScSe", "space_group": "P6_3/mmc", "share_of_atoms": 0.5, "formation_energy_eV_per_atom": -1.836, "structure_is_by_analogy": true}, {"formula": "Sc2AsTe", "space_group": "P6_3/mmc", "share_of_atoms": 0.5, "formation_energy_eV_per_atom": -1.547, "structure_is_by_analogy": true}], "energy_above_that_mixture_meV_per_atom": 53}, "notes_on_the_results": {"notes": ["Through its 1 As, 2 Te and 3 Se, Sc1 shares edges with 12 Sc, and corners with 6 Sc (Sc–Se/As/Te–Sc 180°). Through its 2 As, 1 Te and 3 Se, Sc2 shares edges with 12 Sc, and corners with 6 Sc (Sc–Se/As/Te–Sc 180°).", "The formation energy is relative to hcp Sc (ferromagnetic in r²SCAN, unlike the real metal; the moments lower that metal by about 40 meV per Sc atom), black As (not its usual form), trigonal Te and trigonal Se.", "The ScSe in the mixture lies 33 meV per atom below a measured form, which is in space group Fm-3m (COD 1537916).", "No lower state came from starting with parallel or opposed spins."]}, "run_times": {"relaxation_and_ground_state": ["The learned potential PET-MAD, first guess at the structure, which DFT may not use (8 atoms): 12 s on 4 vCPUs (Intel Xeon).", "r²SCAN single point, 9 runs (8 atoms): from 12 s (200 k-points, light settings) to 35 s (200 k-points, spin-polarised, light settings) on 4 vCPUs (AMD EPYC), summing to 3.0 min.", "r²SCAN single point, 3 runs: from 11 s (8 atoms, 490 k-points) to 13 s (16 atoms, 112 k-points, spin-polarised, light settings) on 16 vCPUs (AMD EPYC), summing to 35 s.", "r²SCAN relaxation (8 atoms, 240 k-points, 5 steps): 14 s on 16 vCPUs (AMD EPYC).", "r²SCAN single point with band energies (8 atoms, 250 k-points, bands at 366 k-points): 14 s on 16 vCPUs (AMD EPYC).", "r²SCAN single point with density of states (8 atoms, 120 k-points, 960-point k-mesh for the density of states): 9 s on 16 vCPUs (AMD EPYC).", "r²SCAN+SOC single point with density of states (8 atoms, 120 k-points, 960-point k-mesh for the density of states): 36 s on 16 vCPUs (AMD EPYC).", "Together these used 42 vCPU-minutes."]}}